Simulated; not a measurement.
{"formula": "Ta4FeZn", "space_group": "P4/mcc", "property": "orbital make-up of the electronic states", "method": {"name": "r²SCAN, with Löwdin's projections of the states", "program": "our DFT code", "known_error": "In our tests on 61 crystals, our DFT code and VASP agreed within 0.05 eV on a centre and 1 point on a share nine times in ten, but another choice of orbitals often changes a share by 10 to 60% of itself, and typically moves a centre by 0.1 eV, or by 0.3 for an early metal's d and 0.7 for a metal's p."}, "notes": ["Our DFT code projects the states on free atoms' orbitals, made orthogonal by Löwdin's method, and our own script averages over energy, so counts and shares are approximate.", "A shell's centre is the mean energy of the middle 80% of its filled states, over all its element's atoms, and its marks are the means around their 10% and 90% points. Its count includes its share of the bonds, so a formally empty shell has one too.", "In our tests against measurement (in arXiv:1505.05245 and arXiv:2007.11150), r²SCAN put the d states of Zn and Cd 1.6 to 3.2 eV too high.", "Energies are from the Fermi level, and states are counted down to −12 eV, or −17 for Ta 5d and Zn 3d. A shell may have gaps between its marks, so its centre is a mean and needn't be a level. Weight in a distant band can pull a mark far out, and the centre too.", "Densities of states are of both spins, and are converged to about 5%, except beside narrow peaks and in dips. Those at the Fermi level are averaged over about 0.1 eV, so beside a steep edge they take in its tail.", "The rest of the states lies in shells that aren't named, such as most elements' outer s, or in no orbital, as between the atoms. Most metals' empty p shells aren't projected on, so their neighbours' counts and shares take in part of that weight.", "These states are calculated without spin–orbit coupling, which would split Ta 5d.", "The remaining notes are on the crystal's structure and ground state.", "r²SCAN puts the magnetic metals Cr, Fe and Co too low in energy beside many of their compounds, so one that has been made can seem unstable, most of all where that element is among its competing phases.", "r²SCAN can give a metal moments that are too large, or that the real one lacks, and can choose the wrong order."], "values": {"filled_shells": {"Ta 5d": {"electrons_per_atom": 4.1, "centre_eV": -1.96, "lower_mark_eV": -4.4, "upper_mark_eV": -0.4}, "Fe 3d": {"electrons_per_atom": 6.7, "centre_eV": -2.52, "lower_mark_eV": -4.1, "upper_mark_eV": -0.8}, "Zn 3d": {"electrons_per_atom": 9.9, "centre_eV": -7.39, "lower_mark_eV": -7.8, "upper_mark_eV": -6.9}}, "states_at_the_fermi_level_per_eV_per_atom": 0.77, "mean_states_per_eV_per_atom_in_ranges_from_the_fermi_level": {"−1.5 to 0 eV": 1.12, "−0.3 to 0 eV": 0.9, "0 to 0.3 eV": 0.62, "0 to 1.5 eV": 0.73}, "shares_at_the_fermi_level_percent": {"Ta 5d": 66, "Fe 3d": 13, "Zn 3d": 1, "the rest": 20}, "states_at_the_fermi_level_per_eV_per_atom_of_its_element": {"Ta 5d": 0.77, "Fe 3d": 0.59, "Zn 3d": 0.027}}, "structure": {"cell": {"a": 6.26, "c": 4.962}, "sites": [["Ta", "8m", 0.1482, 0.3335, 0], ["Fe", "2a", 0, 0, 0.25], ["Zn", "2c", 0.5, 0.5, 0.25]], "relaxed_in": "r²SCAN", "starting_structure": "a calculated one from the Alexandria database"}, "ground_state": {"method": "r²SCAN", "program": "our DFT code", "energy_above_hull_meV_per_atom": 67, "magnetic_order": "antiferromagnetic"}, "notes_on_the_results": {"notes": ["Within 1.5 eV of the Fermi level the density of states, per eV and atom and averaged over about 0.1 eV, is highest (1.40) at −1.40 eV. Within 1.5 eV of the Fermi level it is lowest (0.54) at +0.25 eV."]}, "run_times": {"this_property": ["Our DFT code, r²SCAN single point with density of states (24 atoms, 112 k-points, 832-point k-mesh for the density of states, spin-polarised): 1.9 min on 16 vCPUs (AMD EPYC)."]}}